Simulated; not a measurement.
{"formula": "Sr5Mg2In", "space_group": "Pbam", "property": "orbital make-up of the electronic states", "method": {"name": "r²SCAN, with Löwdin's projections of the states", "program": "our DFT code", "known_error": "In our tests on 61 crystals, our DFT code and VASP agreed within 0.05 eV on a centre and 1 point on a share nine times in ten, but another choice of orbitals often changes a share by 10 to 60% of itself, and typically moves a centre by 0.1 eV, or by 0.3 for an early metal's d and 0.7 for a metal's p."}, "notes": ["Our DFT code projects the states on free atoms' orbitals, made orthogonal by Löwdin's method, and our own script averages over energy, so counts and shares are approximate.", "A shell's centre is the mean energy of the middle 80% of its filled states, over all its element's atoms, and its marks are the means around their 10% and 90% points. Its count includes its share of the bonds, so a formally empty shell has one too.", "Energies are from the Fermi level, and states are counted down to −17 eV. A shell may have gaps between its marks, so its centre is a mean and needn't be a level. Weight in a distant band can pull a mark far out, and the centre too.", "Densities of states are of both spins, and are converged to about 5%, except beside narrow peaks and in dips. Those at the Fermi level are averaged over about 0.1 eV, so beside a steep edge they take in its tail.", "The rest of the states lies in shells that aren't named, such as most elements' outer s, or in no orbital, as between the atoms. Most metals' empty p shells aren't projected on, so their neighbours' counts and shares take in part of that weight.", "The empty d shell of Sr is projected on for the shares, and not for the counts.", "The d shell of Sr is wide enough to take in part of the neighbours' states, so its weight at the Fermi level can be too high.", "These states are calculated without spin–orbit coupling, which would split In 5p."], "structure": {"cell": {"a": 7.58, "b": 14.605, "c": 5.853}, "sites": [["Sr", "2a", 0, 0, 0], ["Sr", "4g", 0.1279, 0.2788, 0], ["Sr", "4h", 0.1625, 0.6018, 0.5], ["Mg", "4h", 0.1398, 0.8638, 0.5], ["In", "2c", 0, 0.5, 0]], "relaxed_in": "r²SCAN", "starting_structure": "a calculated one from the Alexandria database"}, "values": {"filled_shells": {"In 5s": {"electrons_per_atom": 1.7, "centre_eV": -5.09, "lower_mark_eV": -5.5, "upper_mark_eV": -2.5}, "In 5p": {"electrons_per_atom": 3.6, "centre_eV": -0.99, "lower_mark_eV": -2.2, "upper_mark_eV": -0.2}}, "states_at_the_fermi_level_per_eV_per_atom": 0.77, "mean_states_per_eV_per_atom_in_ranges_from_the_fermi_level": {"−1.5 to 0 eV": 0.72, "−0.3 to 0 eV": 0.95, "0 to 0.3 eV": 0.8, "0 to 1.5 eV": 0.85}, "shares_at_the_fermi_level_percent": {"Sr 4d": 60, "In 5p": 11, "the rest": 28}, "states_at_the_fermi_level_per_eV_per_atom_of_its_element": {"Sr 4d": 0.75, "In 5s": 0.02, "In 5p": 0.71}}, "ground_state": {"method": "r²SCAN", "program": "our DFT code", "energy_above_hull_meV_per_atom": 67, "magnetic_order": "none"}, "notes_on_the_results": {"notes": ["Within 1.5 eV of the Fermi level the density of states, per eV and atom and averaged over about 0.1 eV, is highest (1.11) at +0.35 eV. Within 1.5 eV of the Fermi level it is lowest (0.33) at the lower end of that range."]}, "run_times": {"this_property": ["Our DFT code, r²SCAN single point with density of states, 2 runs (16 atoms, 90 k-points, 495-point k-mesh for the density of states): 56 to 72 s each on 16 vCPUs (AMD EPYC).", "Of these, the runs added for the analysis of the shells (methods run: r²SCAN) used 19 vCPU-minutes.", "Of these, the runs added for the analysis of the Fermi level (methods run: r²SCAN) used 15 vCPU-minutes.", "A calculation may also rest on runs that weren't added for it."]}}